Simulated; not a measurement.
{"formula": "VRu2Zn", "space_group": "Cmcm", "property": "Mössbauer parameters", "of": {"nucleus": "99Ru"}, "method": {"name": "r²SCAN", "program": "dft", "known_error": "In our tests its isomer shifts missed 11 measured ones by 0.06 mm/s on average, of a range of 1.9."}, "notes": ["The parameters are for atoms at rest. Velocities are for the γ ray of 89.4 keV. The coupling is eQVzz, for the excited level's tabulated quadrupole moment Q of +231 mb (Stone, IAEA, INDC(NDS)-0833, 2021).", "The isomer shift is against Ru metal, from the density at the nucleus by a straight line that is fitted to the measured shifts of 11 sites. Four of those are complex ions, which we calculated in salts of our own choice. We haven't compared this nucleus's calculated couplings with measured ones."], "caution": "The crystal's structure or ground state is in some doubt; see the notes after the results.", "structure": {"cell": {"a": 5.993, "b": 8.409, "c": 4.201}, "sites": [["V", "4c", 0, 0.1386, 0.25], ["Ru", "8g", 0.2421, 0.8795, 0.25], ["Zn", "4c", 0, 0.6258, 0.25]], "relaxed_in": "r²SCAN", "starting_structure": "a calculated one from the Alexandria database"}, "values": {"sites": {"Ru": {"isomer_shift_mm_per_s": -0.22, "quadrupole_coupling_mm_per_s": 0.25, "Vzz_1e21_V_per_m2": 3.27, "asymmetry": 0.65, "Vzz_axis": "towards a neighbouring V"}}}, "ground_state": {"method": "r²SCAN", "program": "dft", "energy_above_hull_meV_per_atom": 29, "magnetic_order": "none"}, "notes_on_the_results": {"notes": ["By Löwdin's projections, Ru's d orbitals hold 7.55 electrons, and dxy + dx²−y² − (dxz + dyz)/2 − dz² is +0.10, with z along the axis of Vzz. These counts move charge from anions to cations, so they compare only between sites with like neighbours, and to about 0.03 electron. A positive imbalance makes Vzz more positive, but uneven p orbitals, which aren't counted, often outweigh it.", "The remaining notes are on the crystal's structure and ground state.", "Another structure of this formula, one from the Materials Project in space group Fm-3m, lies 9 meV per atom below the crystal."]}, "run_times": {"this_property": ["r²SCAN single point with electric field gradients, 2 runs (8 atoms): 18 s (1,728 k-points) and 41 s (3,920 k-points) on 16 vCPUs (Intel Xeon).", "r²SCAN single point (8 atoms, 900 k-points): 48 s on 4 vCPUs (Intel Xeon).", "Together these used 19 vCPU-minutes."]}}